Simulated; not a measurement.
{"formula": "Ag2Zn3F8", "space_group": "C2/m", "property": "lattice thermal conductivity", "of": {"temperature_K": 600}, "method": {"name": "the phonons' Boltzmann equation with three-phonon, four-phonon and isotope scattering, and wave-like tunnelling between branches, on forces from r²SCAN", "program": "The DFT code, phono3py 4.13 and FourPhonon 1.3, with our own scripts for the force constants", "known_error": "In our tests near 300 K, some in PBEsol, crystals that were too anharmonic for this method or had imaginary modes came out at 0.3 to 4 times the measured value."}, "notes": ["The crystal is taken as perfectly ordered, and any mixing of its elements on one kind of site, as in a solid solution, would usually lower the conductivity, and greatly if their masses differ widely.", "An element's sites are numbered in the order in which the structure lists them.", "Wavevectors q are in the reciprocal axes of the conventional cell.", "The remaining notes are on the crystal's structure and ground state.", "r²SCAN puts Cu's and Ag's filled d levels too high, so such a compound's gap is typically 1 to 2 eV too narrow, and can close."], "caution": "Some of these results are doubtful; see the notes after them.", "structure": {"cell": {"a": 10.942, "b": 6.244, "c": 5.277, "beta": 92.03}, "sites": [["Ag", "4i", 0.2786, 0, 0.9839], ["Zn", "2a", 0, 0, 0], ["Zn", "4h", 0, 0.2585, 0.5], ["F", "4i", 0.0974, 0, 0.6749], ["F", "4i", 0.3969, 0, 0.3633], ["F", "8j", 0.0988, 0.223, 0.1886]], "relaxed_in": "r²SCAN", "starting_structure": "a calculated one from the Alexandria database"}, "values": {"conductivity_W_per_m_K": null}, "ground_state": {"method": "r²SCAN", "program": "dft", "energy_above_hull_meV_per_atom": 57, "magnetic_order": "none"}, "notes_on_the_results": {"notes": ["The conductivity isn't settled, since in displacements as large as thermal motion's at 600 K the cubic forces are 36.2% of the harmonic ones, and we trust force constants of the lattice at rest only up to 30%. The fitted force constants give no imaginary phonon.", "Its phonons' widths are on average 23.8% of their frequencies, counting none as over 100%, where we trust this perturbation theory only up to 8%. Without four-phonon scattering, whose calculated rates are unsure once they are so high, the mean width would be 15.6%. The solution itself came to 0.76 W/(m K), as a mean over directions. That and the figures below may be far off, and count as no values. In our tests, crystals that were too anharmonic mostly came out at 0.4 to 0.9 times their measured conductivities, but CuI at 4 times. The force constants were fitted to the forces in 108 randomly displaced supercells, with Born charges found by perturbation theory with r²SCAN.", "By direction, the solution came to 0.55 W/(m K) along a, 0.83 along b and 0.91 along c.", "The heat capacity is 2.90 MJ/(m³ K). In displacements as large as classical thermal motion's, the cubic forces are 36% of the harmonic ones. The strongest bonds set that figure, which says little of a loosely held atom. Over all the modes, most of which carry little heat, the phonons' widths are on average 23.8% of their frequencies, and would be 15.6% without four-phonon scattering. Four-phonon collisions make 37% of the scattering of those that carry the heat.", "Half of the heat is carried by phonons below 46 cm⁻¹, and nine tenths below 271, in a spectrum that reaches 455. Half is carried by free paths of over 0.52 nm, in modes that hold 3.4% of the heat capacity. Half is carried by phonons that are faster than 1.5 km/s, and half by those that live longer than 0.42 ps. These medians follow whichever modes still carry the heat, so more scattering can raise them.", "By frequency, in steps of 50 cm⁻¹ from zero, the shares of the heat are 51, 14, 11, 5, 7, 4 and 3%, with 4% above 350. By branch, counted from the lowest at each wavevector, the first 6 carry 15, 21, 16, 4, 1 and 1%, and the other 33 together 42%.", "These are the 8 modes with the largest shares of the heat on this mesh of 630 wavevectors, each with its number of equivalent wavevectors, its frequency, speed and lifetime, and their joint share: branch 3 at q = (0, 0, 1/9), ×2, 30 cm⁻¹, 4.1 km/s, 3.2 ps, 3.7%; branch 3 at q = (1/5, 0, 0), ×2, 23 cm⁻¹, 3.7 km/s, 2.8 ps, 2.1%; branch 2 at q = (0, 0, 1/9), ×2, 12 cm⁻¹, 1.8 km/s, 6.8 ps, 1.5%; branch 2 at q = (0, 1/7, 1/9), ×4, 20 cm⁻¹, 1.8 km/s, 3.9 ps, 1.5%; branch 3 at q = (0, 1/7, 1/9), ×4, 42 cm⁻¹, 3.3 km/s, 0.97 ps, 1.3%; branch 3 at q = (1/5, 1/7, 0), ×4, 36 cm⁻¹, 3.4 km/s, 0.85 ps, 1.2%; branch 3 at q = (0, 1/7, 0), ×2, 32 cm⁻¹, 3.7 km/s, 1.0 ps, 1.1%; branch 1 at q = (1/5, 1/7, −1/9), ×4, 16 cm⁻¹, 1.7 km/s, 3.0 ps, 1.0%. The modes nearest Γ also stand for the longer waves that the mesh misses, so their shares, and those of the lowest frequencies, depend on the mesh. The four-phonon rates are sampled at random, so the lifetime and share of a mode that is scattered mostly that way can be far off.", "It would be 17% higher without four-phonon scattering, the same with one isotope of each element, and the same by relaxation times, which treat every collision as resisting the flow. Tunnelling between modes gives 74% of it, or 0.57 W/(m K), which is left out of the shares of the heat above. Our own correction for the longest sound waves, which phono3py's mesh samples poorly, gives 2% of the conductivity. In grains of 100 nm, whose walls scatter every phonon, it is 0.76 W/(m K), or 100% as much. That includes 0.57 W/(m K) of tunnelling, which was calculated again with the walls' scattering added to the modes' widths. Of the heat in those grains, tunnelling aside, half is carried below 49 cm⁻¹ and nine tenths below 275, and the lowest three branches carry 51%. With tunnelling, the conductivity within such a grain is 0.55 W/(m K) along a, 0.83 along b and 0.91 along c. Tunnelling isn't calculated again for the mean values without four-phonon scattering and with one isotope of each element, but is held at 0.57 W/(m K).", "By the fitted force constants, the lowest optical mode at Γ is 47 cm⁻¹, with 61% of its kinetic energy on Ag, 23% on Zn (23% on Zn2) and 16% on F (13% on F3); and the lowest mode of the waves that double the cell, at the zone-boundary point q = (1, 0, 0), is 20 cm⁻¹, moving the atoms mostly along c, with 39% of its kinetic energy on Zn (23% on Zn2 and 17% on Zn1), 32% on F (16% on F3) and 28% on Ag. Under 40 cm⁻¹ the fit can be off by tens of cm⁻¹, and can hide a weak instability. A mode can be low because its atoms are heavy, so these shares needn't show which atom is held most loosely.", "At 600 K its phonons are strongly damped. Heat then also shifts their frequencies, which is left out, and can change the value by a third or more.", "A separate calculation of its harmonic spectrum, by frozen waves, found no imaginary mode at its own wavevectors."]}, "run_times": {"this_property": ["Drawing of randomly displaced supercells: 3 s on 4 vCPUs (AMD EPYC).", "r²SCAN single point, 88 runs: from 9 s (39 atoms, 4 k-points) to 22 s (65 atoms, 4 k-points) on 4 vCPUs (AMD EPYC), summing to 23 min.", "r²SCAN single point, 24 runs: from 8 s to 13 s (both of those: 65 atoms, 6 k-points) on 16 vCPUs (AMD EPYC), summing to 4.1 min.", "r²SCAN DFPT permittivity and Born charges with their ground state (13 atoms, 90 k-points, further k-points of its own for the field's response): 21 s on 16 vCPUs (AMD EPYC).", "phono3py and FourPhonon, phonon Boltzmann transport with three-phonon scattering and randomly sampled four-phonon processes, after a fit of force constants to given forces (13 atoms, 630 three-phonon q-points): 6.8 min on 16 vCPUs (AMD EPYC).", "Together these used 4.5 vCPU-hours."]}}